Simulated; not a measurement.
{"formula": "TiO2", "space_group": "I4_1/amd", "property": "a dopant's or impurity's charge states, levels and formation energy", "of": {"defect": "Pt on Ti's site"}, "series": ["Guests on Ti's site in TiO2 (I4_1/amd)", "Pt on Ti's site in different crystals"], "results": {"r²SCAN": {"method": {"name": "r²SCAN supercell at one k-point, searched from several starting structures in PBEsol, corrected for its size, and set against HSE06's band edges", "program": "VASP 6.6.1 for the supercells and the alignment of the band edges, and our DFT code for the host's permittivities, gap in HSE06 and competing phases, with our own scripts for the search, the relaxations and the size correction", "known_error": "As it's run here, against 33 measured levels of 4d and 5d metals on a site (21 in Si or Ge), this method was 0.18 eV off on average, or 14% of the gap (35% at worst), and mostly too high, where guessing mid-gap is 26% off. Any that it didn't find in the gap (5) count as at its edge. That passed our mark. The tests of the method as it's run here weren't blind: the calculation, and our rules for which values count, were refined after results on those cases had been seen, though nothing was fitted to them. Formation energies were checked only for 8 interstitial 3d metals in Si, and were 0.43 eV (16%) from measured ones on average, and mostly too low.", "formation_energies": "They are VASP's, all lowered by 0.04 eV, which is our DFT code's difference from it on single points at a charge of 0, each with its own elements. That is because VASP's PAW files here are lighter. At a charge of +4 the shifted energy still lies about 0.21 eV above our DFT code's."}, "values": {"host_band_gap_in_HSE06_eV": 3.63, "stable_charges": [4, 3, 2, 1, 0, -2], "transition_levels": [{"charges": "+4/+3", "above_valence_band_eV": 0.38, "below_conduction_band_eV": 3.25}, {"charges": "+3/+2", "above_valence_band_eV": 0.76, "below_conduction_band_eV": 2.88}, {"charges": "+2/+1", "above_valence_band_eV": 1.11, "below_conduction_band_eV": 2.52}, {"charges": "+1/0", "above_valence_band_eV": 1.3, "below_conduction_band_eV": 2.33}, {"charges": "0/-2", "above_valence_band_eV": 3.27, "below_conduction_band_eV": 0.36}], "formation_energy_with_fermi_level_at_valence_band_top_eV": {"+4": -2.1, "+3": -1.71, "+2": -0.96, "+1": 0.15, "0": 1.45, "-1": 4.85, "-2": 7.99}, "formation_energy_with_fermi_level_in_mid_gap_eV": 1.45, "growth_for_these_energies": {"favours_the_defect": "most", "chemical_potentials_from_elements_at_0_K_eV": {"Pt": 0.0, "Ti": -7.8}, "in_equilibrium_with": ["O₂ gas at 1000 K and 1 bar", "elemental Pt"]}, "unpaired_electrons": {"+4": 2, "+3": 3, "+2": 2, "+1": 1, "0": 0, "-2": 0}, "capture_of_a_carrier": {"charge_before": 1, "captures": "electron", "zero_phonon_line_eV": 2.33, "relaxation_energy_eV": 0.56, "mean_phonon_energy_meV": 86, "huang_rhys_factor": 6.5, "classical_barrier_to_nonradiative_capture_eV": 1.41, "emission_peak_if_radiative_eV": 1.77, "emission_width_at_300_K_eV": 0.54}}, "bader_charges": {"method": "Bader's partition of r²SCAN's density in our DFT code, on VASP's structures and spins, in units of e. They are usually much smaller than formal charges.", "by_the_cell's_charge": {"+4": {"guest": 2.16, "atom_that_it_replaces": 2.37, "nearest_neighbours": [{"element": "O", "count": 6, "mean_charge": -0.87, "in_the_perfect_crystal": -1.19}]}, "+3": {"guest": 2.14, "atom_that_it_replaces": 2.37, "nearest_neighbours": [{"element": "O", "count": 6, "mean_charge": -0.93, "in_the_perfect_crystal": -1.19}]}, "+2": {"guest": 2.06, "atom_that_it_replaces": 2.37, "nearest_neighbours": [{"element": "O", "count": 6, "mean_charge": -0.99, "in_the_perfect_crystal": -1.19}]}, "+1": {"guest": 1.92, "atom_that_it_replaces": 2.37, "nearest_neighbours": [{"element": "O", "count": 6, "mean_charge": -1.04, "in_the_perfect_crystal": -1.19}]}, "0": {"guest": 1.75, "atom_that_it_replaces": 2.37, "nearest_neighbours": [{"element": "O", "count": 6, "mean_charge": -1.08, "in_the_perfect_crystal": -1.19}]}, "−2": {"guest": 1.04, "atom_that_it_replaces": 2.37, "nearest_neighbours": [{"element": "O", "count": 4, "mean_charge": -1.09, "in_the_perfect_crystal": -1.19}]}}}, "second_code": {"method": "Our DFT code repeated the stable states in r²SCAN as single points on VASP's structures and spins, with its own PAW files and its own energies of the elements. It then searched each for a lower electronic state, with the spin free and the atoms held. The structures, the band edges, any change in a larger supercell and any hydrogen-like estimate are taken from the first calculation, so those aren't checked.", "levels_above_valence_band": {"(+4/+3)": {"VASP_eV": 0.38, "dft_eV": 0.44, "difference_as_percent_of_the_gap": 1.5}, "(+3/+2)": {"VASP_eV": 0.76, "dft_eV": 0.82, "difference_as_percent_of_the_gap": 1.7}, "(+2/+1)": {"VASP_eV": 1.11, "dft_eV": 1.18, "difference_as_percent_of_the_gap": 1.9}, "(+1/0)": {"VASP_eV": 1.3, "dft_eV": 1.33, "difference_as_percent_of_the_gap": 0.7}, "(0/−2)": {"VASP_eV": 3.27, "dft_eV": 3.24, "difference_as_percent_of_the_gap": -0.7}}, "formation_energy_from_the_elements_in_mid_gap": {"VASP_eV": 9.29, "dft_eV": 9.25, "difference_as_percent": -0.4}, "search_by_charge": {"+4": "It found no state more than 0.05 eV lower.", "+3": "It found no state more than 0.05 eV lower.", "+2": "It found no state more than 0.05 eV lower.", "+1": "It found no state more than 0.05 eV lower.", "0": "It found no state more than 0.05 eV lower.", "−2": "It found no state more than 0.05 eV lower."}}, "g0w0": {"method": "Our DFT code ran G₀W₀ from r²SCAN, without spin–orbit coupling, on the host's own cell, with a k-mesh of 4×4×4, and on the defect's closed shells, with the supercell's 72 sites and one k-point. A closed shell's quasiparticle gives the level with the atoms held, and our own code corrects that for the cell's size, taking its charge as a point. VASP's energy of the relaxation that follows is added where an electron leaves, and subtracted where one arrives. A level that takes several electrons at once is the mean of its steps. These levels weren't converged in the cell's size or checked against measurements, and a d or f level can depend strongly on the functional from which G₀W₀ starts.", "host's_gap_eV": 3.52, "levels": {"(+1/0)": {"r²SCAN's_level_as_percent_of_HSE06's_gap": 36, "G₀W₀'s_level_above_its_valence_band_eV": 0.99, "as_percent_of_its_gap": 28, "steps": [{"from_charge": 0, "to_charge": 1, "G₀W₀'s_level_with_the_atoms_held_eV": 0.46, "r²SCAN's_relaxation_energy_eV": 0.53}]}}}}, "HSE06": {"method": {"name": "HSE06 supercell at one k-point, with the atoms relaxed from where r²SCAN left them after a search in PBEsol, and also from where the other hybrid did, and corrected for its size", "program": "Our DFT code, after the semilocal runs in VASP 6.6.1, with our own scripts for the search, the relaxations and the size correction", "known_error": "As it's run here, against 33 measured levels of 4d and 5d metals on a site (21 in Si or Ge), this method was 0.12 eV off on average, or 10% of the gap (32% at worst), and mostly too high, where guessing mid-gap is 26% off. Any that it didn't find in the gap (6) count as at its edge. That passed our mark. The tests of the method as it's run here weren't blind: the calculation, and our rules for which values count, were refined after results on those cases had been seen, though nothing was fitted to them."}, "values": {"host_band_gap_eV": 3.67, "stable_charges": [4, 3, 2, 1, 0, -2], "further_charges_may_be_stable": true, "transition_levels": [{"charges": "+4/+3", "above_valence_band_eV": 0.57, "below_conduction_band_eV": 3.1}, {"charges": "+3/+2", "above_valence_band_eV": 0.71, "below_conduction_band_eV": 2.96}, {"charges": "+2/+1", "above_valence_band_eV": 1.04, "below_conduction_band_eV": 2.63}, {"charges": "+1/0", "above_valence_band_eV": 1.12, "below_conduction_band_eV": 2.55}, {"charges": "0/-2", "above_valence_band_eV": 3.34, "below_conduction_band_eV": 0.33}], "capture_of_a_carrier": {"charge_before": 1, "captures": "electron", "zero_phonon_line_eV": 2.55, "relaxation_energy_eV": 0.66, "mean_phonon_energy_meV": 86, "huang_rhys_factor": 7.7, "classical_barrier_to_nonradiative_capture_eV": 1.35, "emission_peak_if_radiative_eV": 1.89, "emission_width_at_300_K_eV": 0.58}}, "second_code": {"method": "For a random sample, VASP repeated this study in HSE06 with its own PAW files, from the same structures of r²SCAN's, which it relaxed. It shares the host's gap, the step from the supercell's k-point to the valence-band top, the permittivity and r²SCAN's changes in a larger supercell. It tried only the spins that r²SCAN had, and made no search for a lower state.", "levels_above_valence_band": {"(+4/+3)": {"dft_eV": 0.57, "VASP_eV": 0.51, "difference_as_percent_of_the_gap": -1.6}, "(+3/+2)": {"dft_eV": 0.71, "VASP_eV": 0.68, "difference_as_percent_of_the_gap": -0.9}, "(+2/+1)": {"dft_eV": 1.04, "VASP_eV": 0.97, "difference_as_percent_of_the_gap": -1.9}, "(+1/0)": {"dft_eV": 1.12, "VASP_eV": 1.07, "difference_as_percent_of_the_gap": -1.5}, "(0/−2)": {"dft_eV": 3.34, "VASP_eV": 3.34, "difference_as_percent_of_the_gap": 0.2}}, "differences": "At a charge of +4 the state has 4 unpaired electrons in our DFT code, but 2 unpaired electrons in VASP.", "formation_energy_from_the_elements_in_mid_gap": {"dft_eV": 9.19, "VASP_eV": 9.12, "difference_as_percent": -0.8}}}, "DD-RSH-CAM": {"method": {"name": "DD-RSH-CAM supercell at one k-point, with the atoms relaxed from where r²SCAN left them after a search in PBEsol, and also from where the other hybrid did, and corrected for its size", "program": "Our DFT code, after the semilocal runs in VASP 6.6.1, with our own scripts for the search, the relaxations and the size correction", "known_error": "As it's run here, against 31 measured levels of 4d and 5d metals on a site (21 in Si or Ge), this method was 0.17 eV off on average, or 13% of the gap (32% at worst), and mostly too high, where guessing mid-gap is 25% off. Any that it didn't find in the gap (6) count as at its edge. That passed our mark. It gave no value for 2 more. The tests of the method as it's run here weren't blind: the calculation, and our rules for which values count, were refined after results on those cases had been seen, though nothing was fitted to them."}, "values": {"host_band_gap_eV": 4.66, "stable_charges": [4, 3, 2, 0, -1, -2], "further_charges_may_be_stable": true, "transition_levels": [{"charges": "+4/+3", "above_valence_band_eV": 1.31, "below_conduction_band_eV": 3.35}, {"charges": "+3/+2", "above_valence_band_eV": 1.38, "below_conduction_band_eV": 3.28}, {"charges": "+2/0", "above_valence_band_eV": 1.61, "below_conduction_band_eV": 3.05}, {"charges": "0/-1", "above_valence_band_eV": 3.83, "below_conduction_band_eV": 0.83}, {"charges": "-1/-2", "above_valence_band_eV": 3.84, "below_conduction_band_eV": 0.82}]}, "second_code": {"method": "For a random sample, VASP repeated this study in DD-RSH-CAM with its own PAW files, from the same structures of r²SCAN's, which it relaxed. It shares the host's gap, the step from the supercell's k-point to the valence-band top, the permittivity and r²SCAN's changes in a larger supercell. It tried only the spins that r²SCAN had, and made no search for a lower state.", "levels_above_valence_band": {"(+4/+3)": {"dft_eV": 1.31, "VASP_eV": 1.27, "difference_as_percent_of_the_gap": -1.0}, "(+3/+2)": {"dft_eV": 1.38, "VASP_eV": 1.33, "difference_as_percent_of_the_gap": -1.0}, "(+2/0)": {"dft_eV": 1.61, "VASP_eV": 1.56, "difference_as_percent_of_the_gap": -1.0}, "(0/−1)": {"dft_eV": 3.83, "VASP_eV": 3.8, "difference_as_percent_of_the_gap": -0.7}, "(−1/−2)": {"dft_eV": 3.83, "VASP_eV": 3.84, "difference_as_percent_of_the_gap": 0.2}}, "differences": "At a charge of +4 the state has 4 unpaired electrons in our DFT code, but 2 unpaired electrons in VASP."}}}, "agreement": "The functionals r²SCAN, HSE06 and DD-RSH-CAM agree that this defect can turn positive (a donor level) or negative (an acceptor level), but not on its charges: in r²SCAN and HSE06 it is stable at a charge of +4, +3, +2, +1, 0 and −2; in DD-RSH-CAM at +4, +3, +2, 0, −1 and −2. A level counts here however deep it is, and needn't dope the crystal. Further charges may be stable in HSE06 and DD-RSH-CAM. Of the levels that can be compared, (+4/+3) differs most: r²SCAN, HSE06 and DD-RSH-CAM put it 10%, 16% and 28% of the way up their gaps, and differ by 18% of the gap. These results aren't independent: the hybrids start from r²SCAN's structures and spins, or from each other's, and try no other charge, and r²SCAN takes HSE06's band edges. At a charge of +4 their spins differ, with a net moment of 2 μB in r²SCAN, 4 μB in HSE06 and 4 μB in DD-RSH-CAM.", "formation_energy_from_the_elements_in_mid_gap": {"about": "The guest comes from its element at 0 K, and any atom that it replaces returns to its own, so no compound limits their chemical potentials. The Fermi level is in the middle of HSE06's gap, and each method has its own lowest charge there. The elements have r²SCAN's structures and magnetic orders in each method, but for weak moments and moves worth under 0.05 eV, and any change that r²SCAN found in a larger supercell is added in each. Unless it's noted otherwise, the r²SCAN and rev-vdW-DF2 values are VASP's, shifted by our DFT code's difference from it on single points in r²SCAN. The HSE06 value comes from the same code and supercells as its levels, with no dispersion forces. The rev-vdW-DF2 value comes from single points in VASP on r²SCAN's structures and spins, at each charge within 0.5 eV of the lowest in r²SCAN. HSE06's and rev-vdW-DF2's formation energies haven't been checked against measurements. HSE06's value rests on elemental Pt and Ti, and a hybrid is poorly suited to a metal with partly filled d bands.", "r²SCAN": {"program": "VASP, shifted towards our DFT code", "charge": 0, "energy_eV": 9.25}, "HSE06": {"program": "our DFT code", "charge": 0, "energy_eV": 9.19, "by_charge_with_fermi_level_at_valence_band_top_eV": {"+4": 5.75, "+3": 6.32, "+2": 7.03, "+1": 8.07, "0": 9.19, "−2": 15.87}}, "rev-vdW-DF2": {"program": "VASP, shifted towards our DFT code", "charge": 0, "energy_eV": 8.95}, "agreement": {"on_the_sign": "they agree", "spread_eV": 0.3, "spread_as_percent_of_the_mean_size": 3}}, "explaining_quantities": {"about": "These are for the first supercell, and the charges that came out stable, except those whose energy is only an estimate. Each functional relaxes from the last one's structure, and stops once it's predicted to gain under 8 meV more (16 in r²SCAN, after its first step), so distances may be a few hundredths of an Å off its own minimum, or still the last one's. One k-point can split bonds that should be equal, by as much as 6% for a soft centre in a narrow gap, and so a splitting of that size doesn't show a real distortion. A guest's move off its site may be false too. Orbitals are Kohn–Sham ones at the supercell's one k-point, which misses the band edges, and count from that functional's own valence-band top with no correction for the cell's charge, so they aren't transition levels. The nearest atoms needn't all be bonded.", "host_band_edges_on_r²SCAN's_structure_with_the_mean_potentials_aligned": {"r²SCAN": {"valence_band_top_eV": 0.0, "conduction_band_bottom_eV": 2.51}, "HSE06": {"valence_band_top_eV": -0.63, "conduction_band_bottom_eV": 3.0}}, "host_static_permittivity_in_r²SCAN_principal_values": [27.2, 58.1, 58.1], "r²SCAN": {"moments_and_shares": "within VASP's atomic spheres", "nearest_atoms_of_the_replaced_atom_Å": {"O": [1.93, 1.93, 1.93, 1.93, 1.99, 1.99]}, "by_charge": {"+4": {"nearest_atoms_Å": {"O": [1.91, 1.91, 1.91, 1.91, 1.93, 1.94]}, "guest_off_its_site_Å": 0.01, "largest_move_of_a_host_atom_Å": 0.15, "the_cell's_moment_μB": 2, "moment_on_the_guest_μB": 0.45, "highest_filled_orbital": {"eV": -0.15, "percent_on_the_guest": 2}, "lowest_empty_orbital": {"eV": 0.01, "percent_on_the_guest": 26}}, "+3": {"nearest_atoms_Å": {"O": [1.92, 1.92, 1.92, 1.92, 1.94, 1.94]}, "guest_off_its_site_Å": 0.01, "largest_move_of_a_host_atom_Å": 0.14, "the_cell's_moment_μB": 3, "moment_on_the_guest_μB": 0.81, "highest_filled_orbital": {"eV": -0.08, "percent_on_the_guest": 1}, "lowest_empty_orbital": {"eV": 0.49, "percent_on_the_guest": 30}}, "+2": {"nearest_atoms_Å": {"O": [1.9, 1.91, 1.91, 1.95, 1.96, 2.01]}, "guest_off_its_site_Å": 0.07, "largest_move_of_a_host_atom_Å": 0.14, "the_cell's_moment_μB": 2, "moment_on_the_guest_μB": 0.66, "highest_filled_orbital": {"eV": 0.13, "percent_on_the_guest": 29}, "lowest_empty_orbital": {"eV": 0.65, "percent_on_the_guest": 38}}, "+1": {"nearest_atoms_Å": {"O": [1.94, 1.94, 1.94, 1.94, 1.99, 2.01]}, "guest_off_its_site_Å": 0.01, "largest_move_of_a_host_atom_Å": 0.07, "the_cell's_moment_μB": 1, "moment_on_the_guest_μB": 0.39, "highest_filled_orbital": {"eV": 0.41, "percent_on_the_guest": 39}, "lowest_empty_orbital": {"eV": 0.79, "percent_on_the_guest": 43}}, "0": {"no_atom_moved_in_this_functional": true, "nearest_atoms_Å": {"O": [1.98, 1.98, 1.98, 1.98, 2.0, 2.0]}, "guest_off_its_site_Å": 0.01, "largest_move_of_a_host_atom_Å": 0.06, "the_cell's_moment_μB": 0, "highest_filled_orbital": {"eV": 0.63, "percent_on_the_guest": 46}, "lowest_empty_orbital": {"eV": 2.95, "percent_on_the_guest": 28}}, "-2": {"nearest_atoms_Å": {"O": [1.92, 1.97, 1.97, 2.03, 2.68], "Ti": [2.7]}, "guest_off_its_site_Å": 0.8, "largest_move_of_a_host_atom_Å": 0.64, "the_cell's_moment_μB": 0, "highest_filled_orbital": {"eV": 1.25, "percent_on_the_guest": 65}, "lowest_empty_orbital": {"eV": 2.98, "percent_on_the_guest": 0}}}}, "HSE06": {"moments_and_shares": "Hirshfeld's and Voronoi's, in our DFT code", "nearest_atoms_of_the_replaced_atom_Å": {"O": [1.94, 1.94, 1.93, 1.93, 1.98, 1.98]}, "by_charge": {"+4": {"nearest_atoms_Å": {"O": [1.9, 1.9, 1.93, 1.93, 1.94, 1.95]}, "guest_off_its_site_Å": 0.03, "largest_move_of_a_host_atom_Å": 0.27, "the_cell's_moment_μB": 4, "moment_on_the_guest_μB": 0.63, "highest_filled_orbital": {"eV": -0.13, "percent_on_the_guest": 0}, "lowest_empty_orbital": {"eV": 1.82, "percent_on_the_guest": 7}}, "+3": {"nearest_atoms_Å": {"O": [1.88, 1.89, 1.9, 1.95, 1.97, 1.97]}, "guest_off_its_site_Å": 0.03, "largest_move_of_a_host_atom_Å": 0.25, "the_cell's_moment_μB": 3, "moment_on_the_guest_μB": 0.65, "highest_filled_orbital": {"eV": -0.05, "percent_on_the_guest": 8}, "lowest_empty_orbital": {"eV": 1.84, "percent_on_the_guest": 21}}, "+2": {"nearest_atoms_Å": {"O": [1.86, 1.88, 1.94, 1.97, 1.98, 1.99]}, "guest_off_its_site_Å": 0.08, "largest_move_of_a_host_atom_Å": 0.25, "the_cell's_moment_μB": 2, "moment_on_the_guest_μB": 0.6, "highest_filled_orbital": {"eV": 0.08, "percent_on_the_guest": 19}, "lowest_empty_orbital": {"eV": 1.95, "percent_on_the_guest": 24}}, "+1": {"nearest_atoms_Å": {"O": [1.93, 1.94, 1.94, 1.94, 1.98, 1.99]}, "guest_off_its_site_Å": 0.0, "largest_move_of_a_host_atom_Å": 0.08, "the_cell's_moment_μB": 1, "moment_on_the_guest_μB": 0.44, "highest_filled_orbital": {"eV": 0.31, "percent_on_the_guest": 29}, "lowest_empty_orbital": {"eV": 1.75, "percent_on_the_guest": 38}}, "0": {"nearest_atoms_Å": {"O": [1.98, 1.98, 1.98, 1.98, 1.99, 1.99]}, "guest_off_its_site_Å": 0.0, "largest_move_of_a_host_atom_Å": 0.07, "the_cell's_moment_μB": 0, "highest_filled_orbital": {"eV": 0.5, "percent_on_the_guest": 35}, "lowest_empty_orbital": {"eV": 4.15, "percent_on_the_guest": 2}}, "-2": {"nearest_atoms_Å": {"O": [1.94, 1.98, 1.98, 2.01], "Ti": [2.7, 2.71]}, "guest_off_its_site_Å": 0.82, "largest_move_of_a_host_atom_Å": 0.6, "the_cell's_moment_μB": 0, "highest_filled_orbital": {"eV": 1.27, "percent_on_the_guest": 57}, "lowest_empty_orbital": {"eV": 4.17, "percent_on_the_guest": 0}}}}, "DD-RSH-CAM": {"moments_and_shares": "Hirshfeld's and Voronoi's, in our DFT code", "nearest_atoms_of_the_replaced_atom_Å": {"O": [1.94, 1.94, 1.94, 1.94, 1.96, 1.96]}, "by_charge": {"+4": {"nearest_atoms_Å": {"O": [1.91, 1.91, 1.94, 1.94, 1.95, 1.95]}, "guest_off_its_site_Å": 0.06, "largest_move_of_a_host_atom_Å": 0.3, "the_cell's_moment_μB": 4, "moment_on_the_guest_μB": 0.4, "highest_filled_orbital": {"eV": -0.13, "percent_on_the_guest": 1}, "lowest_empty_orbital": {"eV": 3.15, "percent_on_the_guest": 13}}, "+3": {"nearest_atoms_Å": {"O": [1.9, 1.91, 1.94, 1.96, 1.99, 1.99]}, "guest_off_its_site_Å": 0.05, "largest_move_of_a_host_atom_Å": 0.28, "the_cell's_moment_μB": 3, "moment_on_the_guest_μB": 0.36, "highest_filled_orbital": {"eV": -0.01, "percent_on_the_guest": 14}, "lowest_empty_orbital": {"eV": 3.15, "percent_on_the_guest": 14}}, "+2": {"nearest_atoms_Å": {"O": [1.91, 1.91, 1.94, 1.97, 1.99, 1.99]}, "guest_off_its_site_Å": 0.07, "largest_move_of_a_host_atom_Å": 0.29, "the_cell's_moment_μB": 2, "moment_on_the_guest_μB": 0.28, "highest_filled_orbital": {"eV": 0.15, "percent_on_the_guest": 22}, "lowest_empty_orbital": {"eV": 3.35, "percent_on_the_guest": 14}}, "0": {"nearest_atoms_Å": {"O": [1.98, 1.98, 1.99, 1.99, 1.99, 1.99]}, "guest_off_its_site_Å": 0.01, "largest_move_of_a_host_atom_Å": 0.07, "the_cell's_moment_μB": 0, "highest_filled_orbital": {"eV": 0.44, "percent_on_the_guest": 32}, "lowest_empty_orbital": {"eV": 5.08, "percent_on_the_guest": 29}}, "-1": {"nearest_atoms_Å": {"O": [1.99, 2.0, 2.0, 2.05, 2.18, 2.18]}, "guest_off_its_site_Å": 0.12, "largest_move_of_a_host_atom_Å": 0.21, "the_cell's_moment_μB": 1, "moment_on_the_guest_μB": 0.66, "highest_filled_orbital": {"eV": 2.12, "percent_on_the_guest": 44}, "lowest_empty_orbital": {"eV": 5.16, "percent_on_the_guest": 0}}, "-2": {"nearest_atoms_Å": {"O": [1.94, 1.98, 1.99, 2.0], "Ti": [2.73, 2.73]}, "guest_off_its_site_Å": 0.83, "largest_move_of_a_host_atom_Å": 0.56, "the_cell's_moment_μB": 0, "highest_filled_orbital": {"eV": 1.41, "percent_on_the_guest": 57}, "lowest_empty_orbital": {"eV": 5.16, "percent_on_the_guest": 0}}}}}, "structure": {"host": {"relaxed_in": "r²SCAN", "relaxed_by": "our DFT code", "origin_choice": 2, "cell": {"a": 3.778, "c": 9.58}, "sites": [["Ti", "4a", 0, 0.75, 0.125], ["O", "8e", 0, 0.25, 0.0823]], "starting_structure": "a measured one from the Crystallography Open Database"}, "defect_in_r²SCAN": {"supercell_vectors_Å": [[0.0, 0.0, 9.58], [-7.555, 7.555, 0.0], [-9.444, -1.889, 4.79]], "the_16_nearest_atoms_from_the_guest_by_charge_Å": {"+4": [["O", -0.01, -1.88, -0.34], ["O", 1.88, -0.01, 0.33], ["O", 0.0, 1.88, -0.34], ["O", -1.88, 0.01, 0.33], ["O", 0.0, 0.0, 1.93], ["O", 0.0, 0.0, -1.94], ["Ti", 2.02, -0.03, 2.45], ["Ti", -2.02, 0.03, 2.45], ["Ti", 0.02, -2.02, -2.46], ["Ti", -0.03, 2.02, -2.46], ["O", -1.82, -1.86, 2.78], ["O", 1.86, 1.81, -2.79], ["O", 1.83, 1.87, 2.78], ["O", -1.87, -1.83, -2.79], ["O", 1.84, -1.89, 2.78], ["O", -1.89, 1.83, -2.79]], "+3": [["O", 0.01, 1.89, -0.35], ["O", 0.0, -0.01, 1.92], ["O", 0.0, 0.0, -1.92], ["O", 0.0, -1.89, -0.35], ["O", -1.9, 0.01, 0.38], ["O", 1.9, -0.01, 0.38], ["Ti", 2.02, -0.03, 2.43], ["Ti", -2.02, 0.03, 2.43], ["Ti", -0.03, 2.02, -2.44], ["Ti", 0.02, -2.02, -2.44], ["O", 1.86, 1.81, -2.78], ["O", -1.87, -1.84, -2.78], ["O", -1.89, 1.83, -2.78], ["O", -1.82, -1.87, 2.8], ["O", 1.88, -1.84, -2.78], ["O", 1.84, 1.87, 2.8]], "+2": [["O", 0.0, -1.87, -0.39], ["O", 0.0, 0.0, 1.91], ["O", 0.0, 1.87, -0.39], ["O", 1.93, 0.01, 0.32], ["O", -1.93, 0.0, 0.32], ["O", 0.0, 0.0, -2.01], ["Ti", 2.02, 0.0, 2.36], ["Ti", -2.03, 0.01, 2.36], ["Ti", 0.02, -1.91, -2.49], ["Ti", -0.03, 1.91, -2.5], ["O", -1.85, -1.89, 2.72], ["O", -1.86, 1.88, 2.72], ["O", 1.86, -1.88, 2.72], ["O", 1.86, 1.89, 2.73], ["Ti", 3.84, 0.0, -0.13], ["Ti", -3.85, 0.01, -0.13]], "+1": [["O", 0.0, -1.91, -0.36], ["O", 1.91, 0.01, 0.33], ["O", -0.01, 1.91, -0.36], ["O", -1.92, 0.0, 0.33], ["O", 0.0, 0.0, 1.99], ["O", 0.0, 0.0, -2.01], ["Ti", 1.92, 0.0, 2.4], ["Ti", -1.93, 0.0, 2.4], ["Ti", 0.0, -1.92, -2.43], ["Ti", -0.01, 1.92, -2.43], ["Ti", 0.0, -3.82, 0.04], ["Ti", 0.0, 3.83, 0.04], ["Ti", 3.83, 0.0, -0.06], ["Ti", -3.83, 0.0, -0.07], ["O", -1.89, 1.89, 2.79], ["O", 1.9, -1.89, 2.79]], "0": [["O", 0.01, 1.94, -0.38], ["O", -1.94, -0.01, 0.38], ["O", 1.95, 0.0, 0.37], ["O", 0.01, -1.95, -0.38], ["O", 0.0, -0.01, -2.0], ["O", 0.01, 0.0, 2.0], ["Ti", -1.92, -0.01, 2.39], ["Ti", 0.0, 1.92, -2.4], ["Ti", 1.93, -0.01, 2.4], ["Ti", 0.01, -1.94, -2.4], ["Ti", 0.0, 3.79, 0.04], ["Ti", -3.8, 0.0, -0.04], ["Ti", 0.0, -3.8, 0.04], ["Ti", 3.8, 0.0, -0.04], ["O", -1.89, 1.88, 2.8], ["O", -1.88, 1.89, -2.8]], "-2": [["O", 0.02, -1.43, -1.28], ["O", 1.95, 0.27, -0.08], ["O", -1.95, 0.27, -0.08], ["O", 0.0, 1.03, 1.75], ["O", -0.01, 2.44, -1.1], ["Ti", -1.88, 0.55, 1.86], ["Ti", 1.88, 0.56, 1.86], ["O", 0.01, 0.5, -3.03], ["O", -1.86, -1.34, 2.2], ["O", 1.89, -1.35, 2.2], ["Ti", 0.0, -3.25, -0.67], ["Ti", 0.0, -1.3, -3.15], ["O", 0.02, -3.24, 1.36], ["O", -1.87, -3.18, -0.22], ["Ti", 0.0, 2.31, -2.95], ["O", 1.89, -3.24, -0.23]]}}}, "notes": {"on all the methods": ["Charges from +4 to −2 were calculated, in a supercell of 72 atoms whose images lie 9.6 Å apart. There, at one mean-value k-point, away from Γ, VASP relaxed 75 defect structures with PBEsol, and then, with r²SCAN, the best at each charge that the defect held. A relaxation stops, often at its first step in the second functional, once it is predicted to gain under 4 meV more in the first or 8 meV in the second (16 after its first step), and that gain is counted. One that runs out of steps may have up to 50 meV left. The size correction (after Kumagai and Oba) uses a static permittivity of 27 to 58 by axis. Of the structures in PBEsol, 44 began from random distortions, at charges of +4, +3, +2, +1, 0, −1 and −2. Where PBEsol left other forms near the best there, the lowest few were relaxed in r²SCAN too. Last, four in PBEsol began from the best structure of a nearby charge. That stage found no clearly lower state that is counted.", "With r²SCAN, VASP also ran the states that are stable or nearly so in a larger supercell, of 144 atoms whose images lie 12.2 Å apart, but at a charge of +4, a carrier that was held in the first cell didn't stay localised there by our test, which can be too strict. So they all keep the first cell's energies, of which that state's is less sure than usual.", "An electron that might trap itself beside it wasn't sought.", "Only the nearest neighbours are listed, so longer bonds may be left out.", "Every value leaves out spin–orbit coupling, which in r²SCAN hardly changes the host's gap. It is strong in the 5d shell of Pt, so any level or spin that involves that shell is less sure.", "The host was relaxed with its symmetry kept. On a coarser k-mesh that both codes took, VASP's gap with the supercell's PAW files differs from our DFT code's in HSE06 by −0.082 eV (−2.3%), and in DD-RSH-CAM by −0.095 eV (−2.1%). The conduction-band bottom is set by our DFT code's gap, so depths below it from VASP's cells would change by as much against VASP's own.", "DD-RSH-CAM's share of exact exchange comes from the electronic permittivity in r²SCAN, and wasn't made self-consistent. Fitted to the screening in the random-phase approximation on r²SCAN's bands, its inverse range is 1.39 Å⁻¹.", "The search can still miss a lower structure. In 91 settled defects of a random sample, twelve further random starting structures at each charge that they held lowered the least energy at some Fermi level by over 0.1 eV in 11, in r²SCAN's first supercell. The median of those falls was 0.4 eV (17% of the gap), and the largest 1.9 eV. Counting unstable charges too, 27 of 424 states fell by over 0.1 eV. This record's values include no such further random structures.", "To scale any error here, 0.1 eV is 2.8% of this crystal's gap in HSE06. The tests and other runs of ours that the methods' notes cite mostly used earlier builds of the programs."], "on r²SCAN": ["Aligned by the mean electrostatic potential, HSE06's valence-band top lies 0.63 eV below r²SCAN's, and its conduction-band bottom 0.49 eV above r²SCAN's, whose gap is 2.51 eV with the supercell's settings. Unless it is said below, a deep level stays put while those edges move, so its depth changes by that edge's shift.", "The level (0/−2) takes more than one electron at once (negative U), and there the charge −1 lies 0.13 eV higher.", "At a charge of 0, it has 6 O at 1.99 Å, where Ti had 6 O at 1.93 to 1.99 Å. At a charge of +1, with one unpaired electron and 40% of the atoms' spin on one Pt, it has 6 O at 1.94 to 2.01 Å, where Ti had 6 O at 1.93 to 1.99 Å. At a charge of +2, with two unpaired electrons and 52% of the atoms' spin on one Pt and one O, it has 6 O at 1.90 to 2.01 Å, where Ti had 6 O at 1.93 to 1.99 Å. At a charge of −2, it has 4 O at 1.92 to 2.03 Å, where Ti had 6 O at 1.93 to 1.99 Å (of which 2 O are now 2.68 to 3.07 Å away), and lies 0.8 Å off the site. At a charge of +3, with three unpaired electrons and 56% of the atoms' spin on one Pt and two O, it has 6 O at 1.93 Å, where Ti had 6 O at 1.93 to 1.99 Å.", "At a charge of +1 the defect can capture an electron from the conduction-band bottom, which frees 2.33 eV. The atoms then move, by 0.8 amu^½ Å in mass-weighted distance, and give 0.56 eV to phonons, so the emission peaks at 1.77 eV. Of that relaxation, 0.27 eV is the correction for the cell's size, mostly for the ions' polarisation beyond it. The motion and its forces are only those within the cell. By the forces that set off that motion, the phonons' mean energy is 86 meV, and so the Huang–Rhys factor is 6.5. That makes the band 0.52 eV wide at half its height in the cold, and 0.54 eV at 300 K. The two states' parabolas cross 1.4 eV up, which is the classical barrier to capture without light. Any error in HSE06's gap passes into these energies. Stiff modes rule the phonons' mean energy, so the Huang–Rhys factor is a lower bound. This isn't the light of a transition within Pt's own d or f shells, which wasn't calculated. In our tests of an earlier version of this method in GaN, emission peaks were 0.15 to 0.9 eV too low, or 4 to 26% of its gap.", "Where Pt has a partly filled d or f shell, its levels are less sure, since r²SCAN misplaces such a shell.", "O₂ is taken as no richer than at 1000 K and 1 bar, and all else is at 0 K. With the Fermi level less than 0.57 eV above the valence-band top its energy is below zero, so it would form until it had pushed the Fermi level back.", "The level (+4/+3) lies inside r²SCAN's own valence band, and would leave the gap if it moved with that edge to HSE06's. The level (0/−2) lies inside r²SCAN's own conduction band, and would leave the gap if it moved with that edge to HSE06's. By this method, the last hole at a charge of +4 is bound hardly more deeply, if at all, than one that traps itself in the perfect crystal, which gains 0.35 eV with its self-interaction avoided. So it may belong or pass to the host, and that charge may not be stable. The charge +1 is stable by only 0.10 eV, which is within this method's error, so it may not be stable at all. Its structure at a charge of +4 isn't described here, and may differ by bonds that are broken or made. In such a compound of Ti, HSE06's gap may be too wide as well as too narrow, and the levels' depths err with it. The edges' error also passes into the formation energies of charged states, and of those with a shallow or localised carrier.", "The chemical potentials rest on energies at 0 K in r²SCAN, by our DFT code, of the elements, the host and any competing phases, each relaxed within its symmetry and searched for lower magnetic states in small cells. Those phases were picked from lists of known and predicted crystals by earlier calculations and learned potentials' estimates, so one may have been missed. Unmeasured cells that seem to be only the host with a little of the guest weren't counted."], "on HSE06": ["Our DFT code then relaxed the perfect cell and nine of the defect's structures in HSE06, on the same lattice. The perfect cell's atoms moved by up to 0.01 Å, which gained 0.06 eV, and the defect's structures were given the same moves beforehand. The valence-band top and the gap of 3.67 eV are HSE06's by our DFT code for the crystal's own cell, whose atoms were relaxed likewise, but on a k-mesh and with its symmetry kept. That widened the gap by 0.04 eV.", "At each structure's end our DFT code searched for a lower electronic state, with the net spin free. The atoms were held in that search, so it can miss a state that is lower only once they have moved. At a charge of +4 the state that counts is that search's, with four unpaired electrons, and lies 0.05 eV below the state with two unpaired electrons from which the search began, which is part of its gain on relaxing.", "At a charge of +3 the defect was also relaxed from the structure and spin that it has in DD-RSH-CAM, which gave the state that counts, whose gain on relaxing is from there. At a charge of +2 the defect was also relaxed from the structure and spin that it has in DD-RSH-CAM, which gave the state that counts, whose gain on relaxing is from there.", "As the Fermi level rises through the gap, the defect's charge goes from +4 to +3, then +2, then +1, then 0, then −2. (+4/+3) lies 0.57 eV above the valence-band top and 3.10 eV below the conduction-band bottom. (+3/+2) lies 0.71 eV above the valence-band top and 2.96 eV below the conduction-band bottom. (+2/+1) lies 1.04 eV above the valence-band top and 2.63 eV below the conduction-band bottom. (+1/0) lies 1.12 eV above the valence-band top and 2.55 eV below the conduction-band bottom. (0/−2) lies 3.34 eV above the valence-band top and 0.33 eV below the conduction-band bottom. It takes more than one electron at once (negative U), and there the charge −1 lies 0.16 eV higher.", "Counting from the valence-band top, the study from r²SCAN's energies, in HSE06's gap of 3.63 eV on r²SCAN's structure, has (+4/+3) at 0.38 eV; (+3/+2) at 0.76 eV; (+2/+1) at 1.11 eV; (+1/0) at 1.30 eV; (0/−2) at 3.27 eV.", "At a charge of 0, it has 6 O at 1.98 Å, where Ti had 6 O at 1.94 to 1.97 Å. At a charge of +1, with one unpaired electron and 43% of the atoms' spin on one Pt, it has 6 O at 1.93 to 1.99 Å, where Ti had 6 O at 1.94 to 1.97 Å. At a charge of +2, with two unpaired electrons and 84% of the atoms' spin on two O and one Pt, it has 6 O at 1.86 to 1.99 Å, where Ti had 6 O at 1.94 to 1.97 Å. At a charge of −2, it has 4 O at 1.94 to 2.01 Å, where Ti had 6 O at 1.94 to 1.97 Å (of which 2 O are now 2.77 to 3.08 Å away), and lies 0.8 Å off the site. At a charge of +3, with three unpaired electrons and 87% of the atoms' spin on three O and one Pt, it has 6 O at 1.88 to 1.97 Å, where Ti had 6 O at 1.94 to 1.97 Å.", "The defect's own relaxation in HSE06 gained 0.60 eV at +4, 0.06 eV at +3, 0.10 eV at +2, 0.03 eV at +1, 0.01 eV at 0, 0.09 eV at −1 and 0.06 eV at −2.", "At a charge of +1 the defect can capture an electron from the conduction-band bottom, which frees 2.55 eV. The atoms then move, by 0.9 amu^½ Å in mass-weighted distance, and give 0.66 eV to phonons, so the emission peaks at 1.89 eV. Of that relaxation, 0.29 eV is the correction for the cell's size, mostly for the ions' polarisation beyond it. The motion and its forces are only those within the cell. By the forces that set off that motion, the phonons' mean energy is 86 meV, and so the Huang–Rhys factor is 7.7. That makes the band 0.56 eV wide at half its height in the cold, and 0.58 eV at 300 K. The two states' parabolas cross 1.4 eV up, which is the classical barrier to capture without light. Any error in HSE06's gap passes into these energies. Stiff modes rule the phonons' mean energy, so the Huang–Rhys factor is a lower bound. This isn't the light of a transition within Pt's own d or f shells, which wasn't calculated. This hybrid's light, as it's calculated here, wasn't checked against measurement.", "Where Pt has a partly filled d or f shell, its levels are less sure, since its starting structures and spins come from semilocal functionals, and a hybrid too can misplace such a shell.", "The charges +3 and +1 are stable by 0.07 eV at most, which is within this method's error, so they may not all be stable. In the study in r²SCAN, the last hole at a charge of +4 is bound hardly more deeply, if at all, than one that traps itself in the perfect crystal, which gains 0.35 eV with its self-interaction avoided. So it may belong or pass to the host, and that charge may not be stable. In such a compound of Ti, HSE06's gap may be too wide as well as too narrow, and the levels' depths err with it.", "The search can miss holes that are trapped on separate anions, and the hybrid was given a further start for them only where its notes say so, on one choice of atoms. So a state with several holes may lie lower than any here, by some tenths of an eV or more, which would move or add levels on the valence band's side.", "No charge more positive than +4 was calculated, though it may reach one, so a level may be missing, and the formation energy too high."], "on DD-RSH-CAM": ["Our DFT code then relaxed the perfect cell and nine of the defect's structures in DD-RSH-CAM, on the same lattice. The perfect cell's atoms moved by up to 0.02 Å, which gained 0.19 eV, and the defect's structures were given the same moves beforehand. The valence-band top and the gap of 4.66 eV are DD-RSH-CAM's by our DFT code for the crystal's own cell, whose atoms were relaxed likewise, but on a k-mesh and with its symmetry kept. That widened the gap by 0.09 eV. DD-RSH-CAM's share of exact exchange falls from 100% at short range to 17% at long range, which is the inverse of the crystal's electronic permittivity, and is half way between at 0.3 Å. Where a band edge is made of d levels whose shell isn't full, DD-RSH-CAM's gap can be far too wide: by 1 to 3 eV in the monoxides from MnO to NiO (Liu et al., 2020, J. Phys.: Condens. Matter 32, 015502). In our tests it is 0.7 eV too wide in TiO₂, whose shell is empty, and in LiCoO₂, whose cobalt has no moment, it is 6.5 eV where HSE06 gives 4.2.", "At each structure's end our DFT code searched for a lower electronic state, with the net spin free. The atoms were held in that search, so it can miss a state that is lower only once they have moved. At a charge of +4 the state that counts is that search's, with four unpaired electrons, and lies 0.06 eV below the state with two unpaired electrons from which the search began, which is part of its gain on relaxing.", "At a charge of +3 the defect was also relaxed from the structure and spin that it has in HSE06, which gave no clearly lower state that it holds tightly. At a charge of +2 the defect was also relaxed from the structure and spin that it has in HSE06, which gave no clearly lower state that it holds tightly.", "As the Fermi level rises through the gap, the defect's charge goes from +4 to +3, then +2, then 0, then −1, then −2. (+4/+3) lies 1.31 eV above the valence-band top and 3.35 eV below the conduction-band bottom. (+3/+2) lies 1.38 eV above the valence-band top and 3.28 eV below the conduction-band bottom. (+2/0) lies 1.61 eV above the valence-band top and 3.05 eV below the conduction-band bottom. It takes more than one electron at once (negative U), and there the charge +1 lies 0.23 eV higher. (0/−1) lies 3.83 eV above the valence-band top and 0.83 eV below the conduction-band bottom. (−1/−2) lies 3.84 eV above the valence-band top and 0.82 eV below the conduction-band bottom.", "Counting from the valence-band top, the study from r²SCAN's energies, in HSE06's gap of 3.6 eV, has (+4/+3) at 0.38 eV; (+3/+2) at 0.76 eV; (+2/+1) at 1.11 eV; (+1/0) at 1.30 eV; (0/−2) at 3.27 eV. That puts (+4/+3) 3.25 eV, (+3/+2) 2.88 eV, (+2/+1) 2.52 eV, (+1/0) 2.33 eV and (0/−2) 0.36 eV below HSE06's conduction-band bottom.", "At a charge of 0, it has 6 O at 1.99 Å, where Ti had 6 O at 1.94 to 1.96 Å. At a charge of −1, with one unpaired electron and 64% of the atoms' spin on one Pt, it has 6 O at 1.99 to 2.18 Å, where Ti had 6 O at 1.94 to 1.96 Å. At a charge of +2, with two unpaired electrons and 76% of the atoms' spin on two O, it has 6 O at 1.91 to 1.99 Å, where Ti had 6 O at 1.94 to 1.96 Å. At a charge of −2, it has 4 O at 1.94 to 2.00 Å, where Ti had 6 O at 1.94 to 1.96 Å (of which 2 O are now 2.81 to 3.06 Å away), and lies 0.8 Å off the site. At a charge of +3, with three unpaired electrons and 90% of the atoms' spin on three O and one Pt, it has 6 O at 1.90 to 1.99 Å, where Ti had 6 O at 1.94 to 1.96 Å.", "The defect's own relaxation in DD-RSH-CAM gained 1.26 eV at +4, 0.73 eV at +3, 0.48 eV at +2, 0.03 eV at +1, 0.02 eV at 0, 0.18 eV at −1 and 0.17 eV at −2.", "The following capture's numbers are only for information, and aren't settled, since one of its two states isn't counted as stable. At a charge of +2 the defect can capture an electron from the conduction-band bottom, which frees 2.82 eV. The atoms then move, by 3.2 amu^½ Å in mass-weighted distance, and give 0.91 eV to phonons, so the emission peaks at 1.91 eV. Of that relaxation, 0.33 eV is the correction for the cell's size, mostly for the ions' polarisation beyond it. The motion and its forces are only those within the cell. By the forces that set off that motion, the phonons' mean energy is 70 meV, and so the Huang–Rhys factor is 13. That makes the band 0.59 eV wide at half its height in the cold, and 0.64 eV at 300 K. The two states' parabolas cross 1.0 eV up, which is the classical barrier to capture without light. Any error in DD-RSH-CAM's gap passes into these energies. This capture is at the level (+2/+1), 1.84 eV above the valence-band top and 2.82 eV below the conduction-band bottom. That isn't among the levels above, since the state at a charge of +1 misses being stable by 0.23 eV where it comes nearest. In that state, with one unpaired electron and 41% of the atoms' spin on one Pt, it has 6 O at 1.93 to 1.98 Å, where Ti had 6 O at 1.94 to 1.96 Å.", "Where Pt has a partly filled d or f shell, its levels are less sure, since its starting structures and spins come from semilocal functionals, and a hybrid too can misplace such a shell.", "The charges +3 and −1 are stable by 0.03 eV at most, which is within this method's error, so they may not all be stable. In the study in r²SCAN, the last hole at a charge of +4 is bound hardly more deeply, if at all, than one that traps itself in the perfect crystal, which gains 0.35 eV with its self-interaction avoided. So it may belong or pass to the host, and that charge may not be stable.", "The search can miss holes that are trapped on separate anions, and the hybrid was given a further start for them only where its notes say so, on one choice of atoms. So a state with several holes may lie lower than any here, by some tenths of an eV or more, which would move or add levels on the valence band's side.", "No charge more positive than +4 was calculated, though it may reach one, so a level may be missing, and the formation energy too high."]}, "run_times": ["HSE06 single point, with a search for lower states, in our DFT code, 2 runs (72 atoms): 349 to 483 s each on 8 vCPUs (AMD EPYC, Intel Xeon).", "HSE06 relaxation, with a search for lower states, in our DFT code, 10 runs (72 atoms): 170 to 2,917 s each on 8 vCPUs (AMD EPYC, Intel Xeon).", "HSE06 band edges of the host in our DFT code (6 atoms): 8 s on 16 vCPUs (AMD EPYC).", "HSE06 relaxation of the host's own cell in our DFT code (6 atoms): 70 s on 8 vCPUs (Intel Xeon).", "HSE06 band edges of the host in our DFT code (6 atoms): 18 s on 8 vCPUs (AMD EPYC).", "DD-RSH-CAM single point, with a search for lower states, in our DFT code, 2 runs (72 atoms): 396 to 1,068 s each on 8 vCPUs (AMD EPYC).", "DD-RSH-CAM relaxation, with a search for lower states, in our DFT code, 10 runs (72 atoms): 197 to 8,043 s each on 8 vCPUs (AMD EPYC, Intel Xeon).", "DD-RSH-CAM band edges of the host in our DFT code (6 atoms): 13 s on 16 vCPUs (AMD EPYC).", "DD-RSH-CAM relaxation of the host's own cell in our DFT code (6 atoms): 35 s on 8 vCPUs (AMD EPYC).", "DD-RSH-CAM band edges of the host in our DFT code (6 atoms): 32 s on 8 vCPUs (AMD EPYC).", "HSE06 single point of a reference in our DFT code, 2 runs (1 to 2 atoms): 17 to 37 s each on 8 vCPUs (AMD EPYC).", "r²SCAN single point, with a search for lower states, in our DFT code, 7 runs (72 atoms): 43 to 170 s each on 8 vCPUs (AMD EPYC, Intel Xeon).", "r²SCAN single point of a reference in our DFT code, 2 runs (1 to 2 atoms): 3 to 24 s each on 8 vCPUs (AMD EPYC, Intel Xeon).", "G₀W₀ of the host in our DFT code (6 atoms): 77 s on 16 vCPUs (Intel Xeon).", "G₀W₀ of a doped supercell in our DFT code (72 atoms): 95 s on 16 vCPUs (AMD EPYC)."]}